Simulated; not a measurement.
{"formula": "La3InO", "space_group": "Pm-3m", "property": "surface energy and work function", "of": {"face": "(1 1 0)", "termination": "half a plane of La, with LaInO at 1.79 Å beneath it as cut"}, "method": {"name": "r²SCAN+rVV10 on a slab", "program": "dft", "known_error": "In our r²SCAN tests, work functions were 0.2 eV too low on average and up to 0.7 (37 faces of 16 crystals), and five elements' mean surface energies within 21% of measurement; compounds' are untested."}, "notes": ["The surface stress is rough: in our test on one face of a metal, it went from 0.8 to 1.9 N/m with the mesh and the thickness.", "The cut leaves half of one plane on each side, and a face that ends in a whole plane can have very different values.", "The cut breaks 16.6 La–In (3.58 Å), 16.6 La–La (3.58 Å) and 5.5 La–O (2.53 Å) bonds per nm², for the two new faces together.", "The slab is bare and stoichiometric. A learned potential (PET-OMat) chose its cut and starting positions, from which r²SCAN+rVV10 relaxed it. A reconstruction may have been missed, and no other thickness was tried."], "values": {"surface_energy_J_per_m2": 1.29, "work_function_eV": 2.79, "tensile_surface_stress_averaged_over_directions_N_per_m": 0.5, "outer_atoms_move_out_from_slab_middle_A": {"La": -0.16}}, "structure": {"cell": {"a": 5.062}, "sites": [["La", "3c", 0, 0.5, 0.5], ["In", "1a", 0, 0, 0], ["O", "1b", 0.5, 0.5, 0.5]], "relaxed_in": "r²SCAN+rVV10", "starting_structure": "a calculated one from the Alexandria database", "slab": {"atoms": 30, "thickness_A": 10.7, "surface_cell": {"a": 7.16, "b": 10.12, "gamma": 90.0}}}, "ground_state": {"method": "r²SCAN+rVV10", "program": "dft", "energy_above_hull_meV_per_atom": 0, "magnetic_order": "none"}, "notes_on_the_results": {"notes": ["Another cut of this face gives 1.29 J/m², as the mean of its two sides."]}, "run_times": {"this_property": ["The learned potential PET-OMat, first guess at the structure, which DFT may not use (5 atoms): 9 s on 4 vCPUs (AMD EPYC).", "The learned potential PET-OMat, screening and relaxations of candidate slabs, 3 runs (at most 96 atoms): from 32 s (1 face) to 64 s (7 faces) on 16 vCPUs, summing to 2.3 min.", "r²SCAN+rVV10 relaxation in a fixed cell (15 atoms, 64 k-points, cell with vacuum, 4 steps): 83 s on 4 vCPUs (Intel Xeon 6975P-C).", "r²SCAN+rVV10 single point, 4 runs: from 29 s (5 atoms, 1,573 k-points) to 1.9 min (15 atoms, 121 k-points, cell with vacuum) on 4 vCPUs, summing to 5.0 min.", "r²SCAN+rVV10 relaxation in a fixed cell, 3 runs (cell with vacuum): from 32 s (20 atoms, 36 k-points, 5 steps) to 41 s (15 atoms, 48 k-points, 5 steps) on 16 vCPUs (AMD EPYC), summing to 1.8 min.", "r²SCAN+rVV10 relaxation in a fixed cell (40 atoms, 18 k-points, cell with vacuum, 6 steps): 6 s on one H100 GPU.", "r²SCAN+rVV10 single point, 3 runs (cell with vacuum): from 22 s (20 atoms, 64 k-points) to 2.7 min (40 atoms, 40 k-points) on 16 vCPUs, summing to 3.5 min.", "r²SCAN+rVV10 single point, 3 runs: from 39 s (5 atoms, 1,472 k-points) to 3.7 min (30 atoms, 48 k-points, cell with vacuum) on 4 vCPUs, summing to 5.2 min.", "Together these used 2.8 vCPU-hours and 6 s of an H100.", "These runs were for 5 cuts of its faces together."]}}